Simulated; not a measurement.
{"formula": "Rh2FeSn", "space_group": "I4/mmm", "property": "a structure, formation energy and energy above competing phases from up to four learned potentials", "method": {"name": "a look by learned potentials, starting from the crystal as relaxed in r²SCAN", "program": "UPET 0.3.1; MACE 0.3.16; ASE 3.30", "run_in": "the learned potential PET-OMATPES", "as_run": ["Learned potentials relaxed the crystal again, with its symmetry kept, so the structure and all values here come from their relaxations and not from DFT's. They give no moments and no gap. This is PET-OMATPES's structure."], "in_general": "Up to four learned potentials, and not DFT, relax the crystal, its elements and its likeliest competing phases: PET-MAD 1.6 and PET-OMATPES, which learned r²SCAN, and PET-OMat and MACE-MPA-0, which learned PBE. The first that suits it gives the values. None has dispersion or tells magnetic orders apart. For nine in ten dense, nonmagnetic crystals, volume was within 1% of r²SCAN's, and energy above competing phases within 25 meV per atom. ASE relaxes each structure, and our own scripts compare their energies. A gas is taken as a solid, with a fixed correction to r²SCAN's gas in the potentials that learned that functional.", "caveats": ["In our tests against r²SCAN, PET-OMATPES's formation energies were typically 0.1 eV too high for each Fe (with a scatter of 0.15)."]}, "notes": ["potential | learned from | space group | volume (Å³ per atom) | formation energy (eV per atom) | height above the lowest mixture (meV per atom) | height above the formula's lowest other listed structure (meV per atom)", "In our tests against r²SCAN, PET-OMATPES's formation energies were typically 0.1 eV too high for each Fe (with a scatter of 0.15).", "Fixed settings of the potentials' relaxations of a crystal and its competing phases, unless a run says otherwise: BFGS moves the atoms and the cell together, in steps of up to 0.15 Å, until the forces are under 0.003 eV/Å or ten energies in a row lie within 0.04 meV per atom. It stops after 300 steps, or fewer in a cell of over 20 atoms, and has then settled only if its energy moved by under 2 meV per atom in the last fifth of those steps."], "structure": {"cell": {"a": 4.134, "c": 6.99}, "sites": [["Rh", "4d", 0, 0.5, 0.25], ["Fe", "2a", 0, 0, 0], ["Sn", "2b", 0, 0, 0.5]], "relaxed_in": "r²SCAN", "starting_structure": "a calculated one from the Materials Project"}, "values": {"volume_in_a_learned_potential_at_its_own_relaxed_structure_in_Å³_per_atom": 14.97, "formation_energy_in_a_learned_potential_at_its_own_relaxed_structures_in_eV_per_atom": -0.373, "energy_above_competing_phases_in_a_learned_potential_at_its_own_relaxed_structures_in_meV_per_atom": -12}, "notes_on_the_results": {"notes": ["Learned potentials relaxed the crystal again, with its symmetry kept, so the structure and all values here come from their relaxations and not from DFT's. They give no moments and no gap. This is PET-OMATPES's structure.", "Relaxed Rh₂FeSn: space group I4/mmm, 4 atoms in the primitive cell, 14.97 Å³ per atom, 10.55 g/cm³", "{\"group\": \"I4/mmm\", \"cell\": {\"a\": 4.14, \"c\": 6.986}, \"sites\": [[\"Rh\", \"4d\", 0, 0.5, 0.25], [\"Fe\", \"2a\", 0, 0, 0], [\"Sn\", \"2b\", 0, 0, 0.5]]}", "Neighbours: Rh has 4 Fe at 2.71 Å, 4 Sn at 2.71 Å and 4 Rh at 2.93 Å [cuboctahedron]. Fe has 8 Rh at 2.71 Å and 4 Sn at 2.93 Å [cuboctahedron]. Sn has 8 Rh at 2.71 Å and 4 Fe at 2.93 Å [cuboctahedron].", "PET-OMATPES | r²SCAN | I4/mmm | 14.97 | −0.373 | −12 | −44", "PET-OMat | PBE | I4/mmm | 15.25 | −0.277 | −9 | −39", "MACE-MPA-0 | PBE | I4/mmm | 15.26 | −0.307 | −18 | −21", "Each potential's energies are on its own scale. It relaxed the elements too, and the listed phases that were likeliest to compete: 8 compounds of other formulas and one other structure of this formula. In PET-OMATPES the energy above these competing phases is −12 meV per atom, which is the height above the mixture.", "PET-MAD is left out, since it learned from calculations without spin. Given the above, the following numbers count as no result, and can be far off. PET-MAD gave a volume of 14.17 Å³ per atom, a formation energy of −0.201 eV per atom, a height of 83 meV per atom above the lowest mixture and a height of −128 meV per atom above the formula's lowest other listed structure.", "In PET-OMATPES, the lowest mixture is 50% FeRh (from the Materials Project, space group Pm-3m) and 50% RhSn (structure by analogy, space group Pnma), by atoms. In PET-OMat, MACE-MPA-0 and PET-MAD, it is 75% Rh₂Sn (from the Materials Project, space group Pnma) and 25% elemental Fe (space group Im-3m), by atoms. In each potential, the formula's lowest other listed structure is Rh₂FeSn (from the Materials Project, space group Fm-3m).", "Relaxing the crystal took 8 steps in PET-OMATPES (from PET-OMat's result), 8 steps in PET-OMat and 7 steps in MACE-MPA-0."]}, "run_times": {"this_calculation": ["The learned potentials MACE-MPA-0, PET-MAD, PET-OMat and PET-OMATPES, relaxation in each, 15 runs: from 15 s (4 atoms) to 32 s (8 atoms) on 4 vCPUs, summing to 6.0 min."]}}